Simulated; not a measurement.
{"formula": "GaAl2As3", "space_group": "Cc", "property": "quasiparticle band gap", "method": {"name": "G₀W₀ from r²SCAN, without phonons or spin–orbit coupling, but for the values that name the coupling", "program": "dft", "known_error": "In our tests on 44 semiconductors without heavy atoms, none an oxide, G₀W₀ from r²SCAN missed the measured band gap by 0.15 eV on average, and was more often too wide."}, "notes": ["For the gap with spin–orbit coupling, each band edge is moved as the coupling moves it in r²SCAN.", "The DFT code gives the quasiparticle levels, and our own scripts extrapolate them in plane waves and k-points and interpolate them onto a denser mesh of k-points.", "Coordinates of k are in the reciprocal axes of the conventional cell."], "structure": {"cell": {"a": 6.948, "b": 12.043, "c": 6.948, "beta": 109.41}, "sites": [["Ga", "4a", 0, 0.0831, 0], ["Al", "4a", 0.0001, 0.2499, 0.4999], ["Al", "4a", 0.4993, 0.0834, 0.4999], ["As", "4a", 0.3745, 0.4166, 0.1248], ["As", "4a", 0.3749, 0.2501, 0.6251], ["As", "4a", 0.3752, 0.0834, 0.125]], "relaxed_in": "r²SCAN", "starting_structure": "a calculated one from the Alexandria database"}, "values": {"band_gap_eV": 2.39, "gap_type": "indirect", "valence_top_at": "Γ", "conduction_bottom_at": "zone-boundary point k = (0, 1, 0)", "least_direct_gap_eV": 2.61, "least_direct_gap_at": "Γ", "numerical_error_eV": 0.08, "quasiparticle_weight_at_valence_top": 0.78, "quasiparticle_weight_at_conduction_bottom": 0.8, "gap_between_the_same_states_in_r²SCAN_eV": 1.79, "gap_between_the_same_states_with_bare_exchange_eV": 6.9, "band_gap_with_spin_orbit_eV": 2.3, "least_direct_gap_with_spin_orbit_eV": 2.51}, "ground_state": {"method": "r²SCAN", "program": "dft", "energy_above_hull_meV_per_atom": 3, "band_gap_eV": 1.79, "magnetic_order": "none"}, "notes_on_the_results": {"notes": ["On 24 k-points, with the screening and the empty bands cut off at 100 eV, G₀W₀'s gap is an unconverged 2.09 eV. Extrapolating the mesh, from 8 and 24 points, changes that by +0.06 eV. Extrapolating the basis, by runs with harder PAW files and cutoffs of up to 260 eV on a coarser mesh, and by a remainder that is fitted to higher cutoffs in small cells, changes it by +0.24 eV. The numerical error is about ±0.08 eV, mostly from the basis."]}, "run_times": {"this_property": ["G₀W₀@r²SCAN quasiparticle energies with their ground state, 3 runs (12 atoms): from 15 s (4 k-points, 687 bands, 100 eV screening cutoff) to 38 s (4 k-points, 758 bands, 105 eV screening cutoff) on 4 vCPUs (AMD EPYC), summing to 85 s.", "G₀W₀@r²SCAN quasiparticle energies with their ground state, 3 runs (12 atoms): from 23 s (4 k-points, 1,407 bands, 165 eV screening cutoff) to 64 s (4 k-points, 2,698 bands, 260 eV screening cutoff) on 16 vCPUs (AMD EPYC), summing to 1.9 min.", "r²SCAN single point with band energies (12 atoms, 36 k-points, bands at 6 k-points): 13 s on 4 vCPUs (AMD EPYC).", "r²SCAN+SOC single point with band energies (12 atoms, 36 k-points, with a search for the band edges over many further k-points): 21 s on 16 vCPUs (AMD EPYC).", "Together these used 43 vCPU-minutes."]}}